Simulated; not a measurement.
{"formula": "ThScZn2Ga2", "space_group": "P-3m1", "property": "optical response and colour of a metal", "method": {"name": "r²SCAN", "program": "dft", "known_error": "In our tests on 21 metals, its reflectance near 633 nm missed the measured one by 4 percentage points in the median, but by 19 to 28 in copper, TiN and AuAl₂, and in an earlier test by 38 in VN."}, "notes": ["The spectrum is that of independent particles, without local fields or spin–orbit coupling. The free electrons' damping isn't calculated, but taken as 0.1 eV. The transitions between bands are smeared by 0.1 eV, and their lifetimes, which would smooth peaks and dips, are left out.", "A reflectance is a flat surface's at normal incidence, and the colour is that of its mirror reflection in daylight. They and ε are means over polarisations. The film is free-standing and has that mean ε, and the sunlight is AM1.5G. The sphere is far smaller than the wavelength, and a value for a range is a mean over photon energy. The dip is the lowest clear local minimum from 390 to 750 nm, and its place is only rough.", "The lowest plasmon is taken as the first energy at which ε₁ rises through zero with an ε₂ under 2, or under 5 if that zero is sharp. The strongest peak of energy loss can lie far higher. Over 8 eV ε₁ often grazes zero, so the plasmon can be many eV wide, and another zero could have counted. Its energy hasn't been tested against measurement."], "values": {"unscreened_plasma_energy_of_free_electrons_eV": 3.57, "least_unscreened_plasma_energy_over_polarisations_eV": 3.06, "polarisation_of_plasmon_and_onset": "across c", "lowest_plasmon_eV": 14.14, "interband_onset_eV": null, "reflectance_percent": {"450 nm": 48, "550 nm": 53, "633 nm": 58, "650 nm": 58}, "permittivity_at_633_nm": {"ε1": -1.5, "ε2": 24}, "dip_in_reflectance": {"wavelength_nm": 430, "reflectance_percent": 46}, "interband_ε2": {"0.5 eV": 24, "0.75 eV": 39, "1 eV": 35, "1.25 eV": 32, "1.5 eV": 24, "2 eV": 23, "3 eV": 16, "5 eV": 11}, "plasmonic_quality_−ε1/ε2_at_633_nm": 0.06, "colour_CIELAB": {"L*": 79, "a*": 1, "b*": 5, "C*": 5}, "sunlight_absorbed_by_an_opaque_piece_percent": 44, "daylight_through_a_10_nm_film_percent": 24, "width_of_hyperbolic_range_eV": 0.0, "absorption_of_a_small_sphere_in_water_um2_per_um3": {"400 to 700 nm": 15, "700 to 1350 nm": 4.9}, "mean_interband_ε2_from_800_to_2500_nm": 32}, "structure": {"cell": {"a": 4.331, "c": 7.172}, "sites": [["Th", "1a", 0, 0, 0], ["Sc", "1b", 0, 0, 0.5], ["Zn", "2d", "1/3", "2/3", 0.2968], ["Ga", "2d", "1/3", "2/3", 0.7203]], "relaxed_in": "r²SCAN", "starting_structure": "a calculated one from the Alexandria database"}, "ground_state": {"method": "r²SCAN", "program": "dft", "energy_above_hull_meV_per_atom": 1, "magnetic_order": "none"}, "notes_on_the_results": {"notes": ["The free electrons' plasma energy is 3.57 eV (3.8 across c and 3.1 along c). The plasmon is given for light polarised across c, where the crystal conducts best. That polarisation's ε₁ first rises through zero at 0.56 eV, but with an ε₂ of 38 that is too damped to count as a plasmon. The lowest zero that is sharp, or has little loss, is the plasmon at 14.14 eV.", "Up to 8 eV, the mean ε₂ of the transitions between bands has local peaks of 38 at 0.8 eV and 13 at 5.2 eV. For light polarised across c, the ε₂ of the transitions between bands is already over 1 at 0.3 eV, the lowest energy that is looked at, so no onset is given. A clear window, in which it stays under 1 just above the plasmon, is looked for only where the plasmon lies under 5 eV.", "At 633 nm, by axis, ε is 3.2 + 23i across c and −11 + 26i along c. Depending on the polarisation, it reflects 54% across c and 67% along c, a contrast of 13 points.", "The absorption of a small sphere of it in water has no strong, clear peak between 0.5 and 5 eV, but rises to 42 μm² per μm³ by 5 eV. The sphere's plasmon needs ε₁ near −3.5 and a small ε₂.", "From 1.65 eV to 3.10 eV, ε₁ is negative for one polarisation and positive for another, and that is the widest of several such stretches. But to count as hyperbolic it has to be larger in size than ε₂ in both, and no such range is 0.05 eV wide. Within that stretch it comes nearest at 1.83 eV, where ε is 6.7 + 22i across c and −9.9 + 34i along c."]}, "run_times": {"this_property": ["r²SCAN single point with independent-particle optics (6 atoms, 600 k-points, 89 bands, k·p interpolation between the k-points): 27 s on 4 vCPUs (AMD EPYC)."]}}